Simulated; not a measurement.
{"formula": "SrHfN2", "space_group": "R-3m", "property": "point defect", "of": {"defect": "interstitial N"}, "method": {"name": "r²SCAN supercell at one k-point, searched from several starting structures in PBEsol, relaxed in VASP, given its energies by single points in our DFT code, corrected for its size, and set against HSE06's band edges", "program": "VASP 6.6.1 for the supercells' structures, with our DFT code for their energies, our DFT code for the band edges and the permittivity, and pydefect 0.10.1 for the correction", "known_error": "This sort of defect wasn't checked systematically, but donors' levels deeper than 0.1 eV were 0.4 eV from measured ones on average, and anion vacancies' 0.6 eV; formation energies were 0.5 eV off for Schottky and Frenkel pairs, nearly all in halides, and a like calculation of neutral oxygen vacancies was 0.8 eV off. All those tests but the oxygen vacancies' had VASP's energies for the supercells, and not our DFT code's. The cells weren't relaxed again in our DFT code, which would usually change the energies only slightly. A capture's relaxation and emission peak are more sensitive to that."}, "notes": ["Charges from +3 to −3 were calculated, in a supercell of 64 atoms whose images lie 9.7 Å apart. There, at one mean-value k-point, away from Γ, VASP relaxed 24 defect structures with PBEsol, and then, with r²SCAN, the best at each charge that the defect held. A relaxation stops, often at its first step in the second functional, once it is predicted to gain under 4 meV more in the first or 8 meV in the second, and that gain is counted. One that runs out of steps may have up to 50 meV left. The size correction (after Kumagai and Oba) uses a static permittivity of 39 to 143 by axis.", "N₂ is taken as no richer than at 1000 K and 1 bar, and all else is at 0 K.", "The remaining notes are on the crystal's structure and ground state.", "A real form can lie above another if it is made at high pressure or temperature. DFT can also misrank two forms, as r²SCAN puts rutile above anatase, and hcp Co above bcc."], "caution": "Some of these results are doubtful; see the notes after them.", "structure": {"cell": {"a": 3.341, "c": 17.712}, "sites": [["Sr", "3a", 0, 0, 0], ["Hf", "3b", 0, 0, 0.5], ["N", "6c", 0, 0, 0.2328]], "relaxed_in": "r²SCAN", "starting_structure": "a calculated one from the Materials Project"}, "values": {"host_band_gap_eV": 1.19, "stable_charges": [3, 2, 1, -1], "further_charges_may_be_stable": true, "transition_levels": [{"charges": "+3/+2", "above_valence_band_eV": 0.11, "below_conduction_band_eV": 1.08}, {"charges": "+2/+1", "above_valence_band_eV": 0.37, "below_conduction_band_eV": 0.82}, {"charges": "+1/-1", "above_valence_band_eV": 0.85, "below_conduction_band_eV": 0.34}], "formation_energy_with_fermi_level_at_valence_band_top_eV": {"+3": 2.38, "+2": 2.49, "+1": 2.86, "0": 3.77, "-1": 4.57}, "formation_energy_with_fermi_level_in_mid_gap_eV": 3.46, "growth_for_these_energies": {"favours_the_defect": "most", "chemical_potentials_from_elements_at_0_K_eV": {"N": -1.03}, "in_equilibrium_with": ["N₂ gas at 1000 K and 1 bar"]}, "opposite_growth": {"chemical_potentials_from_elements_at_0_K_eV": {"N": -2.45}, "in_equilibrium_with": ["elemental Sr", "solid SrHf₂N₃ from our own calculations"], "adds_to_formation_energy_eV": 1.42}, "unpaired_electrons": {"+3": 0, "+2": 1, "+1": 2, "-1": 0}, "capture_of_a_carrier": {"charge_before": -1, "captures": "hole", "zero_phonon_line_eV": 0.79, "relaxation_energy_eV": 0.65, "mean_phonon_energy_meV": null, "huang_rhys_factor": null, "classical_barrier_to_nonradiative_capture_eV": null, "emission_peak_if_radiative_eV": null, "emission_width_at_300_K_eV": null}}, "ground_state": {"method": "r²SCAN", "program": "our DFT code", "energy_above_hull_meV_per_atom": 17, "magnetic_order": "none"}, "notes_on_the_results": {"notes": ["Aligned by the mean electrostatic potential, HSE06's valence-band top lies 0.45 eV below r²SCAN's, and its conduction-band bottom 0.09 eV above r²SCAN's, whose gap is 0.65 eV with the supercell's settings. These values leave out spin–orbit coupling, which narrows the ground state's gap by 0.04 eV. Unless it is said below, a deep level stays put while those edges move, so its depth changes by that edge's shift.", "The formation energies and levels are from single points in our DFT code with r²SCAN, at the same k-point, on the structures that VASP relaxed: the perfect cell's and the defect's at charges of +3, +2, +1, 0 and −1. The elements' energies are our DFT code's too, as the chemical potentials are. The structures, the spins, the orbitals that decide which states count and the relaxation that follows a capture are VASP's. So are r²SCAN's own gap and band edges above.", "The level (+1/−1) takes more than one electron at once, but there the charge 0 lies 0.06 eV higher, so near that a negative U isn't shown.", "At a charge of −1, it has 1 N at 1.32 Å. At a charge of +1, with two unpaired electrons and 68% of the atoms' spin on two N, it has 1 N at 1.30 Å. At a charge of +2, with one unpaired electron and 70% of the atoms' spin on two N, it has 1 N at 1.22 Å. At a charge of +3, it has 1 N at 1.19 Å.", "From its element at 0 K, whatever else that would form, it costs 1.03 eV less.", "At a charge of −1 the defect can capture a hole from the valence-band top, which frees 0.79 eV. The atoms then move, and give 0.65 eV to phonons, so the emission peaks at 0.14 eV. Of that relaxation, 0.20 eV is the correction for the cell's size, mostly for the ions' polarisation beyond it. The motion and its forces are only those within the cell. By the forces that set off that motion, the phonons' mean energy is 60 meV, and so the Huang–Rhys factor is 11. That makes the band 0.47 eV wide at half its height in the cold, and 0.52 eV at 300 K. The two states' parabolas cross 0.01 eV up, which is the classical barrier to capture without light. Any error in HSE06's gap passes into these energies. This capture is at the level (0/−1), 0.79 eV above the valence-band top and 0.40 eV below the conduction-band bottom. That isn't among the levels above, since the state at a charge of 0 misses being stable by 0.06 eV where it comes nearest. In that state, with one unpaired electron and 66% of the atoms' spin on two N, it has 1 N at 1.36 Å. The atoms' path between the two charges isn't known, so the phonons' energy, the Huang–Rhys factor and the barrier can't be trusted. By these energies so much of what the capture frees goes to phonons that it would hardly give light, so its peak and width are only for information. In our tests in GaN, this method's emission peaks were 0.15 to 0.9 eV too low.", "That near the valence-band top, and at so high a charge, (+3/+2) may not lie in the gap at all, given the error of the correction for the cell's size. The search stops at a charge of +3, though the defect has more electrons to lose. So a level may be missing, and the formation energy too high where the Fermi level is low.", "The level (+3/+2) lies inside r²SCAN's own valence band, and would leave the gap if it moved with that edge to HSE06's. The level (+2/+1) lies inside r²SCAN's own valence band, and would leave the gap if it moved with that edge to HSE06's. Each charge's spin was chosen at a k-point that splits degenerate levels, and in PBEsol unless another came close there, so a higher one may be the true one. Only its likeliest places were calculated, so a lower one may have been missed. Only the nearest neighbours are listed, so longer bonds may be left out.", "The remaining notes are on the crystal's structure and ground state.", "The crystal lies 17 meV per atom above another structure of this formula, one from the Materials Project in space group P4/nmm.", "At its size, the gap in r²SCAN is typically 20 to 40% too narrow, by our tests, and can be under half the real one."]}, "run_times": {"this_property": ["Our DFT code, r²SCAN single point, 7 runs: from 7 s (4 atoms, 196 k-points) to 2.4 min (65 atoms, 1 k-point, spin-polarised, charged cell) on 4 vCPUs (Intel Xeon), summing to 6.8 min.", "Our DFT code, HSE06 single point (4 atoms, 256 k-points): 21 s on 16 vCPUs (AMD EPYC).", "Our DFT code, r²SCAN single point with band energies (4 atoms, 432 k-points, bands at 4 k-points): 10 s on 4 vCPUs (Intel Xeon).", "Our DFT code, r²SCAN DFPT Γ-point phonons, permittivity and Born charges with their ground state (4 atoms, 400 k-points, 1,350-point k-mesh for the density and further k-points of its own for the field's response): 3.5 min on 4 vCPUs (AMD EPYC).", "pydefect, finite-size charge corrections, 27 runs: 2 to 4 s each on 4 vCPUs, summing to 61 s.", "Its runs, timed or not, include those on the perfect crystal, and any on an element, but not those behind its hull of competing phases."]}}